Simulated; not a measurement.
{"formula": "MgCoBO4", "space_group": "Pnma", "property": "Bader charges", "method": {"name": "r²SCAN+U (U = 2.3 eV on Co), with Bader's analysis of the density", "program": "our DFT code", "known_error": "In our tests on over 100 crystals, our DFT code's and VASP's mean charges of an element differed by 0.01 e in the median, and by about 0.3 e at most, in perchlorates, where our DFT code's match a calculation with all the electrons."}, "notes": ["Sites are numbered by element in the order of the structure's list, and are given only where an element's atoms differ by 0.05 e or more.", "A Bader charge is not an oxidation state: in a salt it's usually smaller, and in an alloy it also counts how the atoms share the space.", "Our own script averages the atoms' charges, and gives any maximum of the density on a bond between two like atoms of a non-metal or metalloid to those atoms.", "The remaining notes are on the crystal's structure and ground state.", "In a compound of low-spin Fe, Co or Ni without moments, the gap in r²SCAN+U can be too wide as well as too narrow."], "values": {"mean_charges_e": {"Mg": 1.77, "Co": 1.5, "B": 2.42, "O": -1.42}, "charges_of_unlike_sites_e": {"O1": -1.33, "O2": -1.39, "O3": -1.49}, "mean_basin_volumes_Å3": {"Mg": 4.6, "Co": 7.4, "B": 1.2, "O": 11.8}}, "structure": {"cell": {"a": 9.839, "b": 5.68, "c": 4.321}, "sites": [["Mg", "4c", 0.2264, 0.25, 0.4896], ["Co", "4a", 0, 0, 0], ["B", "4c", 0.4141, 0.25, 0.9152], ["O", "4c", 0.0535, 0.25, 0.7422], ["O", "4c", 0.4174, 0.25, 0.2523], ["O", "8d", 0.15, 0.5398, 0.2777]], "relaxed_in": "r²SCAN+U (U = 2.3 eV on Co)", "starting_structure": "a guess, made by putting other elements into another crystal's structure, and relaxing or resizing it with learned potentials"}, "ground_state": {"method": "r²SCAN+U", "program": "our DFT code", "energy_above_hull_meV_per_atom": 0, "magnetic_order": "none"}, "run_times": {"this_property": ["Our DFT code, r²SCAN+U single point with Bader charges (28 atoms, 168 k-points): 19 s on 16 vCPUs (AMD EPYC)."]}}